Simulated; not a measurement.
{"formula": "Li4ReO5", "space_group": "P-1", "property": "orbital make-up of the electronic states", "method": {"name": "r²SCAN, with Löwdin's projections of the states", "program": "our DFT code", "known_error": "In our tests on 61 crystals, our DFT code and VASP agreed within 0.05 eV on a centre and 1 point on a share nine times in ten, but another choice of orbitals often changes a share by 10 to 60% of itself, and typically moves a centre by 0.1 eV, or by 0.3 for an early metal's d and 0.7 for a metal's p."}, "notes": ["Our DFT code projects the states on free atoms' orbitals, made orthogonal by Löwdin's method, and our own script averages over energy, so counts and shares are approximate.", "A shell's centre is the mean energy of the middle 80% of its filled states, over all its element's atoms, and its marks are the means around their 10% and 90% points. Its count includes its share of the bonds, so a formally empty shell has one too.", "What a shell has below the lowest energy that is counted, as in the 2s bands of N, O and F, is left out, so its count can be short.", "Energies are from the valence-band top, and states are counted down to −12 eV. A shell may have gaps between its marks, so its centre is a mean and needn't be a level. Weight in a distant band can pull a mark far out, and the centre too.", "The shares of the highest filled and the lowest empty state are means over any states that are degenerate with them. Those within 0.3 eV can differ, since a flatter band nearby can outweigh that state.", "The rest of the states lies in shells that aren't named, such as most elements' outer s, or in no orbital, as between the atoms. Most metals' empty p shells aren't projected on, so their neighbours' counts and shares take in part of that weight.", "These states are calculated without spin–orbit coupling, which would split Re 5d.", "The remaining notes are on the crystal's structure and ground state.", "The magnetic orders were compared without spin–orbit coupling, which is strong on Re, and can change which is lowest.", "r²SCAN can choose the wrong magnetic order, or give one to a crystal that really has none."], "caution": "The crystal's structure or ground state is in some doubt; see the notes after the results.", "structure": {"cell": {"a": 4.993, "b": 5.075, "c": 7.726, "alpha": 108.19, "beta": 101.16, "gamma": 101.53}, "sites": [["Li", "1a", 0, 0, 0], ["Li", "1f", 0.5, 0, 0.5], ["Li", "2i", 0.0811, 0.1916, 0.6891], ["Li", "2i", 0.2028, 0.4039, 0.4048], ["Li", "2i", 0.2938, 0.5849, 0.0996], ["Re", "2i", 0.3928, 0.789, 0.7869], ["O", "2i", 0.0803, 0.6205, 0.8496], ["O", "2i", 0.1658, 0.805, 0.5651], ["O", "2i", 0.2803, 0.0049, 0.2425], ["O", "2i", 0.362, 0.1829, 0.9575], ["O", "2i", 0.4446, 0.4292, 0.6599]], "relaxed_in": "r²SCAN", "starting_structure": "a calculated one from the Open Quantum Materials Database"}, "values": {"filled_shells": {"Re 5d": {"electrons_per_atom": 4.1, "centre_eV": -6.27, "lower_mark_eV": -7.6, "upper_mark_eV": -1.1}, "O 2p": {"electrons_per_atom": 5.1, "centre_eV": -4.54, "lower_mark_eV": -7.2, "upper_mark_eV": -2.8}}, "shares_within_0.3_eV_of_the_valence_band_top_percent": {"Re 5d": 55, "O 2p": 41, "the rest": 4}, "shares_within_0.3_eV_of_the_conduction_band_bottom_percent": {"Re 5d": 57, "O 2p": 39, "the rest": 5}, "shares_of_the_highest_filled_state_percent": {"Re 5d": 49, "O 2p": 47, "the rest": 4}, "shares_of_the_lowest_empty_state_percent": {"Re 5d": 56, "O 2p": 38, "the rest": 6}, "other_spins_edge_below_the_valence_band_top_eV": 2.46, "other_spins_edge_above_the_conduction_band_bottom_eV": 0.34, "top_and_bottom_have_opposite_spins": false}, "ground_state": {"method": "r²SCAN", "program": "our DFT code", "energy_above_hull_meV_per_atom": 15, "magnetic_order": "ferromagnetic", "kind_of_order_is_decided_in_this_method": false}, "notes_on_the_results": {"notes": ["The remaining notes are on the crystal's structure and ground state.", "The magnetic order is undecided, since the lowest states are too close to rank with confidence.", "The gap depends on the order: in r²SCAN and on the same k-points, another state, with opposed spins and no net moment, has a gap that is 0.16 eV wider.", "Without a U, the gap in r²SCAN of a compound with moments on an open d shell can be several times too narrow."]}, "run_times": {"this_property": ["Our DFT code, r²SCAN single point with density of states (20 atoms, 168 k-points, 1,152-point k-mesh for the density of states, spin-polarised): 2.4 min on 16 vCPUs (Intel Xeon)."]}}